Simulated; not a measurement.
{"formula": "Ba3SrPd", "space_group": "Pm-3m", "property": "plasma frequency and Fermi velocity", "method": {"name": "r²SCAN", "program": "The DFT code and BoltzTraP2 26.3.1", "known_error": "In our tests on 28 metals, its plasma frequencies missed the measured ones by 13% in the median and were mostly too high, most of all in the magnets Fe and FeSn, at 1.7 and 2.6 times the measured."}, "notes": ["BoltzTraP2 interpolated the bands from 91 irreducible k-points. The sums over the Fermi surface are at 300 K, without spin–orbit coupling. The plasma frequency is Drude's, unscreened. All electrons are taken to have one mean free path λ, which isn't calculated. Correlations that make electrons heavier are left out."], "caution": "The crystal's structure or ground state is in some doubt; see the notes after the results.", "structure": {"cell": {"a": 6.403}, "sites": [["Ba", "3c", 0, 0.5, 0.5], ["Sr", "1a", 0, 0, 0], ["Pd", "1b", 0.5, 0.5, 0.5]], "relaxed_in": "r²SCAN", "starting_structure": "a calculated one from the Open Quantum Materials Database"}, "values": {"plasma_frequency_eV": 2.46, "rms_fermi_velocity_1e5_m_per_s": 4.08, "resistivity_times_mean_free_path_1e-16_ohm_m2": 34.1}, "ground_state": {"method": "r²SCAN", "program": "dft", "energy_above_hull_meV_per_atom": 34, "magnetic_order": "none"}, "notes_on_the_results": {"notes": ["On their own k-mesh, these sums have 0.73 states per eV and atom at the Fermi level.", "The remaining notes are on the crystal's structure and ground state.", "Another structure of this formula, one from Alexandria in space group Pmn2_1, lies 24 meV per atom below the crystal."]}, "run_times": {"this_property": ["r²SCAN single point with band energies, 3 runs (5 atoms, 256 k-points): from 12 s (bands at 20 k-points) to 16 s (bands at 44 k-points) on 4 vCPUs (Intel Xeon), summing to 42 s.", "r²SCAN single point with band energies, 2 runs (5 atoms, 256 k-points, bands at 320 k-points): 7 to 8 s each on 16 vCPUs (AMD EPYC).", "BoltzTraP2, band interpolation and Boltzmann transport, 3 runs (5 atoms, 4 bands): from 2 s (20 irreducible k-points) to 3 s (91 irreducible k-points) on 4 vCPUs (AMD EPYC), summing to 7 s.", "Together these used 7.3 vCPU-minutes."]}}